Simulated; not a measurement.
{"formula": "LaNi5", "space_group": "P6/mmm", "property": "the elastic constants, and the bulk, shear and Young's moduli", "method": {"name": "small strains, starting from the crystal as relaxed in BEEF-vdW", "program": "VASP 6.6.1", "run_in": "BEEF-vdW", "as_run": ["VASP strained the relaxed crystal, in BEEF-vdW."], "in_general": "The cell is strained slightly along each independent direction, its atoms are relaxed, and the elastic constants are read from the stresses, in the ground state's own method and magnetic order. The moduli are Hill's means for a dense polycrystal at 0 K. They say how a perfect crystal gives at first, and nothing of when it yields or breaks. Our DFT code, VASP or ABINIT gives the forces and stresses, and our own scripts fit the constants to them. Outside our DFT code they also relax the atoms, and they correct VASP's stress for its cutoff."}, "notes": ["VASP strained the relaxed crystal, in BEEF-vdW."], "values": {"bulk_modulus_in_GPa": 125, "shear_modulus_in_GPa": 56, "Young's_modulus_in_GPa": 145}, "structure": {"cell": {"a": 5.04, "c": 4.02}, "sites": [["La", "1a", 0, 0, 0], ["Ni", "2c", "1/3", "2/3", 0], ["Ni", "3g", 0.5, 0, 0.5]], "relaxed_in": "BEEF-vdW", "starting_structure": "a measured one from the Crystallography Open Database"}, "notes_on_the_results": {"notes": ["Elastic constants in GPa (atoms relaxed under strains of about 2%, x along a and y in the plane of a and b): C₁₁ = 189, C₁₂ = 97.7, C₁₃ = 78.8, C₃₃ = 239, C₄₄ = 58.4.", "A polycrystal, by Hill's mean: bulk modulus 125 GPa, shear modulus 55.5 GPa, Young's modulus 145 GPa, Poisson's ratio 0.31."]}, "run_times": {"this_calculation": ["The learned potential PET-OMat, finite-difference Hessian to precondition DFT's relaxation, 5 runs (6 atoms): 1 to 13 s each on 4 vCPUs, summing to 27 s.", "VASP, BEEF-vdW relaxation in a fixed cell for the elastic constants, 5 runs (6 atoms, 3,332 k-points, spin-polarised): from 8.8 min (1 step) to 3.2 h (3 steps) on 16 vCPUs (AMD EPYC), summing to 6.6 h.", "Together these used 106 vCPU-hours."]}}